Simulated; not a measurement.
{"formula": "Ca2CdSnCl8", "space_group": "P2/m", "property": "relaxed structure and formation energy", "method": {"name": "r²SCAN+rVV10", "program": "dft"}, "notes": ["A learned potential took the relaxation's first steps, and DFT finished it. No distortion of lower symmetry was looked for, except any that an order of spins or orbitals brings, so the crystal may be unstable against one.", "The values with spin–orbit coupling rest on a further run, with no atom moved. All the others leave it out.", "The hull is built from a list of measured and predicted phases of these elements, in the same method. Most of those were relaxed by a learned potential and then loosely by DFT, which in a few left the potential's cell as it was.", "A label such as Cl1 counts that element's sites, in the structure's order.", "The formation energy is relative to fcc Ca, hcp Cd, grey Sn and Cl₂ molecules.", "Our list of phases has no other structure of this formula, so none was compared.", "The gap of a halide in r²SCAN+rVV10 is typically 25 to 35% too narrow, by our tests."], "values": {"formation_energy_eV_per_atom": -2.031, "energy_above_hull_meV_per_atom": 35, "cohesive_energy_eV_per_atom": 3.67, "band_gap_eV": 3.58, "gap_is_direct": false, "least_direct_gap_eV": 3.81, "density_g_per_cm3": 3.02, "volume_Å3_per_atom": 27.25, "magnetic_order": "none", "formation_energy_with_spin_orbit_eV_per_atom": -2.027, "band_gap_with_spin_orbit_eV": 3.53, "least_direct_gap_with_spin_orbit_eV": 3.73, "dimensions_of_bonding": 3, "is_polar": false, "nearest_neighbours_Å": {"Cd–Cl": 2.62, "Ca–Cl": 2.73, "Sn–Cl": 2.81}, "neighbours": {"Ca": "6 Cl (4 at 2.73 and 2 at 2.74 Å) [CaCl₆ octahedron, angles 78 to 98°]", "Cd": "6 Cl (4 at 2.62 and 2 at 2.67 Å) [CdCl₆ octahedron, angles 86 to 94°]", "Sn": "6 Cl (2 at 2.81 and 4 at 2.84 Å) [SnCl₆ octahedron, angles 78 to 102°]", "Cl1": "1 Cd at 2.67 Å and 2 Ca at 2.73 Å", "Cl2": "2 Ca at 2.73 Å and 1 Sn at 2.81 Å", "Cl3": "1 Cd at 2.62 Å, 1 Ca at 2.74 Å and 1 Sn at 2.84 Å"}, "lowest_mixture_of_other_formulas": [{"formula": "CaCl2", "space_group": "Pbca", "share_of_atoms": 0.5, "formation_energy_eV_per_atom": -2.808, "structure_is_by_analogy": true}, {"formula": "CdCl2", "space_group": "R-3m", "share_of_atoms": 0.25, "formation_energy_eV_per_atom": -1.429, "structure_is_from": "the Materials Project"}, {"formula": "SnCl2", "space_group": "Pnma", "share_of_atoms": 0.25, "formation_energy_eV_per_atom": -1.218, "structure_is_from": "the Materials Project"}], "energy_above_that_mixture_meV_per_atom": 35}, "structure": {"cell": {"a": 6.145, "b": 8.269, "c": 6.436, "beta": 89.96}, "sites": [["Ca", "2i", 0, 0.2433, 0], ["Cd", "1g", 0.5, 0, 0.5], ["Sn", "1h", 0.5, 0.5, 0.5], ["Cl", "2m", 0.2463, 0, 0.1635], ["Cl", "2n", 0.2356, 0.5, 0.1443], ["Cl", "4o", 0.2597, 0.233, 0.6549]], "relaxed_in": "r²SCAN+rVV10", "before_relaxation": {"source": "a calculated one from the Alexandria database", "space_group": "P2/m", "cell": {"a": 6.329, "b": 8.404, "c": 6.541, "beta": 90.01}, "sites": [["Ca", "2i", 0, 0.2433, 0], ["Cd", "1g", 0.5, 0, 0.5], ["Sn", "1h", 0.5, 0.5, 0.5], ["Cl", "2m", 0.2269, 0, 0.1768], ["Cl", "2n", 0.2161, 0.5, 0.1615], ["Cl", "4o", 0.2779, 0.2341, 0.6703]]}}, "notes_on_the_results": {"notes": ["Through its 6 Cl, Ca shares edges with 2 Ca, and corners with 4 Cd and 4 Sn. Through its 6 Cl, Cd shares edges with 2 Sn, and corners with 8 Ca. Through its 6 Cl, Sn shares edges with 2 Cd, and corners with 8 Ca.", "The CaCl₂ in the mixture lies 10 meV per atom below a measured form, which is in space group Pnnm (COD 1011280).", "No moments survive from a start with parallel spins.", "The band gap is indirect, from the zone-boundary point k = (0.5, 0.5, 0) to a point near k = (0.08, 0, −0.17). The least direct gap lies at the zone-boundary point k = (0.5, 0, 0). Here k is in the reciprocal axes of the conventional cell."], "on_the_method": {"known_error": "On compounds with a large volume per atom in our tests, it missed measured formation enthalpies by 0.06 eV per atom and volumes by 1.7% on average. Its competing phases and elements may have used any of our builds. Put on one zero, their energies agreed within 0.13 meV per atom in nine of ten, but about one magnetic run in fifty ended in another state."}}, "run_times": {"relaxation_and_ground_state": ["The learned potential PET-MAD, first guess at the structure, which DFT may not use (12 atoms): 12 s on 4 vCPUs (Intel Xeon).", "r²SCAN+rVV10 single point, 2 runs (12 atoms): 10 s (24 k-points) and 13 s (36 k-points, spin-polarised) on 4 vCPUs (Intel Xeon).", "r²SCAN+rVV10 single point (12 atoms, 108 k-points): 10 s on 16 vCPUs (Intel Xeon).", "r²SCAN+rVV10 relaxation (12 atoms, 36 k-points, 5 steps): 13 s on 16 vCPUs (Intel Xeon).", "r²SCAN+rVV10 single point with band energies, 2 runs (12 atoms, 36 k-points): 7 s (bands at 40 k-points) and 23 s (bands at 74 k-points) on 16 vCPUs (Intel Xeon).", "r²SCAN+rVV10 single point with band energies (12 atoms, 36 k-points, bands at 10 k-points): 13 s on 4 vCPUs (Intel Xeon).", "r²SCAN+rVV10+SOC single point with band energies (12 atoms, 24 k-points, bands at 12 k-points): 13 s on 16 vCPUs (Intel Xeon).", "Together these used 21 vCPU-minutes."]}}